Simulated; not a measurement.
{"formula": "BiO(IO3)", "space_group": "Pca2_1", "property": "point defect", "of": {"defect": "Cl on O's site", "site": ["O", "4a", 0.1531, 0.7017, 0.227]}, "method": {"name": "HSE06 supercell at one k-point, with the atoms held where r²SCAN+rVV10 left them after a search in PBEsol, and corrected for its size", "program": "VASP 6.6.1, with our DFT code for the band gap and the permittivities, and pydefect 0.10.1 for the correction"}, "notes": ["Charges from +1 to −1 were calculated, in a supercell of 96 atoms whose images lie 11.4 Å apart. There, at one mean-value k-point, away from Γ, VASP relaxed 13 defect structures with PBEsol, and then, with r²SCAN+rVV10, the best at each charge that the defect held. A relaxation stops, often at its first step in the second functional, once it is predicted to gain under 4 meV more in the first or 8 meV in the second, and that gain is counted. One that runs out of steps may have up to 50 meV left. The size correction (after Kumagai and Oba) uses a static permittivity of 17 to 41 by axis. Of three sites it is on the one that is lowest at a charge of +1, by 0.32 and 0.36 eV in PBEsol. Its other charges were started only there, and on another site its levels may differ. Of the four sites that O has, only three were calculated.", "Only the nearest neighbours are listed, so longer bonds may be left out.", "In such a compound of Bi, HSE06's gap may be too wide as well as too narrow, and the levels' depths err with it.", "The remaining notes are on the crystal's structure and ground state.", "Without spin–orbit coupling, a wide gap in r²SCAN+rVV10 of an oxide of Bi is typically within about 10% of the measured edge of absorption.", "With spin–orbit coupling a gap in r²SCAN+rVV10 is usually too narrow, so it needn't be nearer the real one than the gap without."], "caution": "Some of these results are doubtful; see the notes after them.", "values": {"host_band_gap_eV": 3.54, "stable_charges": [1, -1], "transition_levels": [{"charges": "+1/-1", "above_valence_band_eV": 2.57, "below_conduction_band_eV": 0.97}]}, "structure": {"cell": {"a": 5.621, "b": 11.016, "c": 5.702}, "sites": [["Bi", "4a", 0.016, 0.1102, 0], ["I", "4a", 0.0021, 0.368, 0.4776], ["O", "4a", 0.1177, 0.2189, 0.3859], ["O", "4a", 0.1531, 0.7017, 0.227], ["O", "4a", 0.2398, 0.001, 0.7359], ["O", "4a", 0.2418, 0.4315, 0.1342]], "relaxed_in": "r²SCAN+rVV10", "starting_structure": "a measured one from the Crystallography Open Database"}, "ground_state": {"method": "r²SCAN+rVV10", "program": "our DFT code", "energy_above_hull_meV_per_atom": 0, "magnetic_order": "none"}, "notes_on_the_results": {"notes": ["VASP then ran HSE06 on three of the defect's structures and on the perfect cell, with the atoms held. Those are the states that were stable in r²SCAN or might become so, and the hybrid hasn't tested any other charge. The valence-band top is the perfect cell's highest level, moved by r²SCAN's step from its k-point to the true top, and the gap of 3.5 eV is HSE06's by our DFT code. These values leave out spin–orbit coupling, which narrows the ground state's gap by 0.23 eV.", "As the Fermi level rises through the gap, the defect's charge goes from +1 to −1. (+1/−1) lies 2.57 eV above the valence-band top and 0.97 eV below the conduction-band bottom. It takes more than one electron at once (negative U), and there the charge 0 lies 0.11 eV higher.", "Counting from the valence-band top, the study from r²SCAN+rVV10's energies, in the same gap, has (+1/−1) at 2.51 eV.", "At a charge of +1, it has 2 I at 2.59 to 2.75 Å, 1 Bi at 2.89 Å and 4 O at 2.93 to 3.11 Å, where O had 2 I at 1.84 to 2.54 Å, 4 O at 2.62 to 3.06 Å and 1 Bi at 2.76 Å. At a charge of −1, it has 3 I at 2.58 to 3.12 Å, 1 Bi at 2.75 Å and 7 O at 2.81 to 3.12 Å, where O had 2 I at 1.84 to 2.54 Å, 1 Bi at 2.76 Å and 3 O at 2.79 to 3.05 Å, and lies 1.3 Å off the site, and one O atom has moved 0.9 Å away from the defect's site.", "At a charge of 0, HSE06 leaves a force of 0.8 eV/Å, net of any in the perfect cell, on an atom of a localised state that misses being stable by 0.11 eV, so that state might gain up to some tenths of an eV by relaxing."], "on_the_method": {"known_error": "Twenty donors' levels were 0.13 eV from measured ones on average, but the eight deeper than 0.1 eV were 0.3 off and the worst 1.2."}}, "run_times": {"this_property": ["Our DFT code, r²SCAN single point (24 atoms, 24 k-points): 15 s on 4 vCPUs (AMD EPYC).", "Our DFT code, r²SCAN single point (24 atoms, 120 k-points): 10 s on 16 vCPUs (AMD EPYC).", "Our DFT code, r²SCAN single point with band energies, 3 runs (24 atoms, 24 k-points): from 13 s (bands at 48 k-points) to 21 s (bands at 61 k-points) on 16 vCPUs, summing to 54 s.", "Our DFT code, HSE06 single point with band energies (24 atoms, 24 k-points, bands at 4 k-points): 2.8 min on 16 vCPUs (AMD EPYC).", "Our DFT code, r²SCAN single point with band energies (24 atoms, 75 k-points, bands at 4 k-points): 31 s on 4 vCPUs (AMD EPYC).", "Our DFT code, r²SCAN DFPT Γ-point phonons, permittivity and Born charges with their ground state (24 atoms, 24 k-points, further k-points of its own for the field's response): 1.8 min on 16 vCPUs (AMD EPYC).", "Our DFT code, r²SCAN DFPT Γ-point phonons with their ground state (24 atoms, 100 k-points): 3.3 min on 16 vCPUs (AMD EPYC).", "pydefect, finite-size charge corrections, 14 runs: 2 s each on 4 vCPUs (Intel Xeon), summing to 28 s.", "Its runs, timed or not, include those on the perfect crystal, and the semilocal search for the defect's structures."]}}